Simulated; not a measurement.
{"formula": "Ir2In3", "space_group": "Immm", "property": "Bader charges", "method": {"name": "r²SCAN, with Bader's analysis of the density", "program": "our DFT code", "known_error": "In our tests on over 100 crystals, our DFT code's and VASP's mean charges of an element differed by 0.01 e in the median, and by about 0.3 e at most, in perchlorates, where our DFT code's match a calculation with all the electrons."}, "notes": ["A Bader charge is not an oxidation state: in a salt it's usually smaller, and in an alloy it also counts how the atoms share the space.", "Our own script averages the atoms' charges, and gives any maximum of the density on a bond between two like atoms of a non-metal or metalloid to those atoms.", "Electrons between the atoms, as in an electride, count as an atom's unless the density has a maximum there.", "The values leave out spin–orbit coupling."], "caution": "The crystal's structure or ground state is in some doubt; see the notes after the results.", "structure": {"cell": {"a": 4.242, "b": 5.773, "c": 7.791}, "sites": [["Ir", "4g", 0, 0.2756, 0], ["In", "2b", 0, 0.5, 0.5], ["In", "4i", 0, 0, 0.3006]], "relaxed_in": "r²SCAN", "starting_structure": "a calculated one from the Alexandria database"}, "values": {"mean_charges_e": {"Ir": -1.08, "In": 0.72}, "mean_basin_volumes_Å3": {"Ir": 22.2, "In": 17.0}}, "ground_state": {"method": "r²SCAN", "program": "our DFT code", "energy_above_hull_meV_per_atom": 43, "magnetic_order": "none"}, "notes_on_the_results": {"notes": ["The remaining notes are on the crystal's structure and ground state.", "Another structure of this formula, one from Alexandria in space group P-3m1, lies 18 meV per atom below the crystal."]}, "run_times": {"this_property": ["Our DFT code, r²SCAN single point with Bader charges (5 atoms, 1,152 k-points): 26 s on 4 vCPUs (Intel Xeon)."]}}